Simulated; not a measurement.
{"formula": "Li2Ca3MgSi2N6", "space_group": "C2/m", "property": "orbital make-up of the electronic states", "method": {"name": "r²SCAN, with Löwdin's projections of the states", "program": "our DFT code", "known_error": "In our tests on 61 crystals, our DFT code and VASP agreed within 0.05 eV on a centre and 1 point on a share nine times in ten, but another choice of orbitals often changes a share by 10 to 60% of itself, and typically moves a centre by 0.1 eV, or by 0.3 for an early metal's d and 0.7 for a metal's p."}, "notes": ["Our DFT code projects the states on free atoms' orbitals, made orthogonal by Löwdin's method, and our own script averages over energy, so counts and shares are approximate.", "A shell's centre is the mean energy of the middle 80% of its filled states, over all its element's atoms, and its marks are the means around their 10% and 90% points. Its count includes its share of the bonds, so a formally empty shell has one too.", "What a shell has below the lowest energy that is counted, as in the 2s bands of N, O and F, is left out, so its count can be short.", "Energies are from the valence-band top, and states are counted down to −12 eV. A shell may have gaps between its marks, so its centre is a mean and needn't be a level. Weight in a distant band can pull a mark far out, and the centre too.", "The shares of the highest filled and the lowest empty state are means over any states that are degenerate with them. Those within 0.3 eV can differ, since a flatter band nearby can outweigh that state.", "The rest of the states lies in shells that aren't named, such as most elements' outer s, or in no orbital, as between the atoms. Most metals' empty p shells aren't projected on, so their neighbours' counts and shares take in part of that weight.", "The empty d shell of Ca is projected on for the shares, and not for the counts.", "The d shell of Ca is wide enough to take in part of the neighbours' states, so its weight in the filled states can be too high.", "The remaining notes are on the crystal's structure and ground state.", "The gap in r²SCAN is typically 20 to 30% too narrow, by our tests."], "values": {"filled_shells": {"Si 3p": {"electrons_per_atom": 1.1, "centre_eV": -3.94, "lower_mark_eV": -5.0, "upper_mark_eV": -2.4}, "N 2p": {"electrons_per_atom": 4.7, "centre_eV": -2.21, "lower_mark_eV": -4.9, "upper_mark_eV": -0.6}}, "shares_within_0.3_eV_of_the_valence_band_top_percent": {"N 2p": 92, "Ca 3d": 5, "the rest": 3}, "shares_within_0.3_eV_of_the_conduction_band_bottom_percent": {"Ca 3d": 82, "Si 3p": 5, "N 2p": 4, "the rest": 9}, "shares_of_the_highest_filled_state_percent": {"N 2p": 96, "Ca 3d": 1, "the rest": 3}, "shares_of_the_lowest_empty_state_percent": {"Ca 3d": 83, "Si 3p": 5, "N 2p": 3, "the rest": 10}}, "structure": {"cell": {"a": 5.923, "b": 9.778, "c": 11.719, "beta": 99.65}, "sites": [["Li", "8j", 0.1744, 0.1755, 0.5594], ["Ca", "4g", 0, 0.1823, 0], ["Ca", "8j", 0.0509, 0.3232, 0.7464], ["Mg", "4i", 0.0644, 0, 0.722], ["Si", "4i", 0.3108, 0, 0.4366], ["Si", "4i", 0.3534, 0, 0.9187], ["N", "4i", 0.3394, 0, 0.0699], ["N", "4i", 0.3942, 0, 0.5916], ["N", "8j", 0.1571, 0.1441, 0.3825], ["N", "8j", 0.2341, 0.1444, 0.8512]], "relaxed_in": "r²SCAN", "starting_structure": "a calculated one from the Open Quantum Materials Database"}, "ground_state": {"method": "r²SCAN", "program": "our DFT code", "energy_above_hull_meV_per_atom": 0, "magnetic_order": "none"}, "run_times": {"this_property": ["Our DFT code, r²SCAN single point with density of states, 2 runs (28 atoms, 75 k-points, 605-point k-mesh for the density of states): 47 to 53 s each on 16 vCPUs (Intel Xeon).", "Of these, the runs added for the analysis of the shells (methods run: r²SCAN) used 14 vCPU-minutes.", "Of these, the runs added for the analysis of the band edges (methods run: r²SCAN) used 13 vCPU-minutes.", "A calculation may also rest on runs that weren't added for it."]}}